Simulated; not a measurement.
{"material": "amorphous Ti₀.₉P₀.₁O₂.₀₅ on InP", "family": "amorphous insulators on silicon, germanium and other cubic channels", "design": {"channel": "InP", "host": "Ti", "guest": "P", "share": 0.1, "nitrogen": 0}, "what": "one cell of amorphous Ti₀.₉P₀.₁O₂.₀₅", "formula": "Ti31O72P4", "method": "Quenched from the melt with the learned potential PET-MAD, which also gave the vibrations, and relaxed with its cell in r²SCAN (our DFT code). The gap with vibrations is from one snapshot, so its difference from the gap at rest is noisy. A gap is at Γ. It passes over one filled level for every 20 anions, and up to as many empty ones that are spread over fewer than ten atoms. The number of empty levels that are passed over is 1 in r²SCAN, 1 in HSE06, and in dielectric-dependent PBE0 0 at rest and 0 in the snapshot. So those four gaps may not all end on the same level. With no empty level passed over in each, and the same filled ones, the gaps would be 3.45, 4.69, 5.70 and 5.29 eV. Our DFT code is version 0.2.0, and VASP is version 6.6.1, in our patched build r10. PET-MAD gives forces in two ways, as the gradient of its energy and by a quicker direct prediction, which needn't agree with it. This cell was quenched with the gradient, and the glasses in the method's own check against measurements with the direct forces. The optical permittivity is from r²SCAN in VASP.", "check_against_measurements": {"summary": "This method failed its check, against internal photoemission from one group on 12 channels and photoemission from seven groups on silicon. Between channels, a change in the insulator's conduction edge over the channel's valence edge was 0.68 eV off (root mean square), where 0.5 was allowed and predicting no change gives 0.70. A change of insulator was 0.69 eV off for electrons, against 0.64, and 0.87 for holes, against 0.92. Without silica, both were about twice as far off as predicting no change. Against internal photoemission, the conduction edges of insulators other than silica lay 0.5 eV too low on silicon, on average, and 0.5 eV too high on germanium. Barriers for holes were 0.7 eV too high on average, and Al₂O₃'s and HfO₂'s on silicon 0.9 to 2.3 eV too high. Nine of the alloy channels weren't compared, SiGe among them. The channel's gap, which the barrier for electrons subtracts, is unchecked, as are the density, the permittivity and the bonds.", "properties": {}}, "caveats": ["By our own rule, a cell is partly crystallised if its cations' strongest Bragg peak is over half a perfect crystal's. Glassy ones have 0.15 to 0.4 of it, and some lie between.", "The hybrid's gaps of these glasses can miss those of real films by about 2 eV either way. Silica's is 9.9 eV against a measured 8.9 (Afanas'ev and Stesmans, 2000)."], "quench_ps": 14.1, "partly_crystallised": false, "density_g_cm3": 2.659, "optical_permittivity_zz": 3.654, "gap_ev": {"r2scan": 3.53, "hse06": 4.762, "dielectric_dependent_pbe0": 5.696, "dielectric_dependent_pbe0_with_vibrations": 5.285}, "cations": {"P": {"anions_around": 4.0, "median_bond_angstrom": 1.531}, "Ti": {"anions_around": 4.935, "median_bond_angstrom": 1.876}}, "largest_force_left_ev_angstrom": 0.038, "structure_from_learned_potential": {"lattice_angstrom": [[11.94, 0.0, 0.0], [0.0, 11.94, 0.0], [0.0, 0.0, 11.94]], "sites_fractional": [["Ti", 0.0348, 0.2756, 0.1258], ["O", 0.1608, 0.5231, 0.6531], ["O", 0.9448, 0.4979, 0.7956], ["Ti", 0.7133, 0.1971, 0.8367], ["O", 0.3878, 0.6497, 0.8257], ["O", 0.521, 0.7656, 0.6174], ["O", 0.2004, 0.6243, 0.238], ["O", 0.3836, 0.457, 0.2343], ["O", 0.5734, 0.9054, 0.8721], ["O", 0.5924, 0.8067, 0.1572], ["O", 0.4015, 0.923, 0.6895], ["O", 0.045, 0.9328, 0.683], ["O", 0.1625, 0.1226, 0.7256], ["O", 0.2902, 0.2687, 0.8422], ["Ti", 0.5921, 0.9217, 0.0292], ["P", 0.216, 0.0886, 0.1871], ["Ti", 0.3192, 0.5981, 0.9515], ["O", 0.9134, 0.2422, 0.0435], ["Ti", 0.0707, 0.5789, 0.7616], ["Ti", 0.4414, 0.8238, 0.2107], ["O", 0.3968, 0.0589, 0.8735], ["Ti", 0.1013, 0.9982, 0.8079], ["Ti", 0.8415, 0.8882, 0.4191], ["O", 0.7053, 0.9763, 0.234], ["O", 0.6147, 0.3758, 0.5553], ["O", 0.7131, 0.335, 0.7401], ["O", 0.622, 0.9771, 0.6498], ["Ti", 0.9344, 0.1893, 0.4028], ["O", 0.0747, 0.1304, 0.9151], ["O", 0.0607, 0.3181, 0.7326], ["O", 0.4172, 0.4945, 0.6415], ["O", 0.0494, 0.2051, 0.5002], ["Ti", 0.6025, 0.0519, 0.3171], ["Ti", 0.5776, 0.4208, 0.7009], ["O", 0.4267, 0.6929, 0.2872], ["Ti", 0.3726, 0.0263, 0.412], ["O", 0.9142, 0.035, 0.0897], ["O", 0.4532, 0.5486, 0.0156], ["O", 0.2657, 0.715, 0.03], ["Ti", 0.2775, 0.4623, 0.5791], ["P", 0.7168, 0.0238, 0.5794], ["O", 0.8449, 0.7073, 0.1451], ["P", 0.4067, 0.8273, 0.6002], ["Ti", 0.9146, 0.1186, 0.9526], ["Ti", 0.7426, 0.2981, 0.5641], ["Ti", 0.4325, 0.423, 0.0945], ["O", 0.875, 0.2296, 0.829], ["Ti", 0.9116, 0.3595, 0.7445], ["O", 0.8237, 0.9529, 0.5842], ["O", 0.2578, 0.3119, 0.575], ["Ti", 0.5848, 0.227, 0.0941], ["Ti", 0.9389, 0.8279, 0.6551], ["Ti", 0.745, 0.8247, 0.2073], ["O", 0.5643, 0.1456, 0.7924], ["Ti", 0.1782, 0.1824, 0.5785], ["O", 0.605, 0.1794, 0.2408], ["O", 0.2659, 0.0423, 0.0768], ["O", 0.1167, 0.0126, 0.2213], ["O", 0.1758, 0.2058, 0.1563], ["O", 0.6782, 0.2491, 0.9696], ["O", 0.327, 0.7299, 0.6238], ["O", 0.929, 0.7986, 0.5005], ["O", 0.0166, 0.7094, 0.7106], ["O", 0.9733, 0.193, 0.2539], ["O", 0.262, 0.0835, 0.506], ["O", 0.9157, 0.7589, 0.9545], ["O", 0.0407, 0.7881, 0.1208], ["O", 0.7355, 0.7951, 0.3565], ["O", 0.3889, 0.8828, 0.4862], ["Ti", 0.115, 0.4794, 0.0284], ["O", 0.0029, 0.5965, 0.0515], ["O", 0.4386, 0.2622, 0.0238], ["O", 0.4301, 0.8757, 0.0465], ["O", 0.2102, 0.9178, 0.8783], ["O", 0.0925, 0.3422, 0.9669], ["O", 0.2886, 0.525, 0.4437], ["O", 0.5696, 0.0649, 0.0529], ["O", 0.7774, 0.0571, 0.8894], ["O", 0.4787, 0.9503, 0.2907], ["O", 0.9679, 0.9667, 0.8877], ["O", 0.4904, 0.1038, 0.435], ["O", 0.302, 0.092, 0.2792], ["O", 0.1618, 0.5661, 0.8877], ["O", 0.6934, 0.0153, 0.4521], ["O", 0.9003, 0.8826, 0.2668], ["Ti", 0.329, 0.5752, 0.3068], ["Ti", 0.3277, 0.9604, 0.9657], ["O", 0.5713, 0.3744, 0.1328], ["O", 0.8728, 0.3699, 0.5993], ["O", 0.266, 0.4679, 0.0419], ["O", 0.8231, 0.8318, 0.7631], ["Ti", 0.459, 0.6362, 0.6955], ["O", 0.7986, 0.2514, 0.4285], ["Ti", 0.5184, 0.9947, 0.7702], ["Ti", 0.1403, 0.2503, 0.8411], ["Ti", 0.8357, 0.8869, 0.8995], ["P", 0.948, 0.7107, 0.0687], ["O", 0.2823, 0.8481, 0.2151], ["O", 0.5951, 0.5663, 0.7284], ["O", 0.7416, 0.8768, 0.0269], ["O", 0.7387, 0.1442, 0.6213], ["Ti", 0.9601, 0.0186, 0.2278], ["O", 0.9136, 0.0405, 0.3907], ["O", 0.4921, 0.3516, 0.8085], ["Ti", 0.1886, 0.7496, 0.1563], ["Ti", 0.4324, 0.2295, 0.8722], ["O", 0.057, 0.4155, 0.1619]]}, "structure_after_r2scan": {"lattice_angstrom": [[11.893, 0.306, 0.033], [0.306, 12.126, 0.141], [0.033, 0.141, 11.96]], "sites_fractional": [["Ti", 0.0267, 0.2754, 0.1215], ["O", 0.1565, 0.5193, 0.6496], ["O", 0.9436, 0.4939, 0.7934], ["Ti", 0.7095, 0.1947, 0.8304], ["O", 0.3793, 0.65, 0.8266], ["O", 0.5184, 0.7596, 0.6206], ["O", 0.2088, 0.6308, 0.2475], ["O", 0.3902, 0.4611, 0.235], ["O", 0.5806, 0.9052, 0.8707], ["O", 0.6017, 0.8109, 0.1614], ["O", 0.4038, 0.9244, 0.6909], ["O", 0.0534, 0.9288, 0.6874], ["O", 0.1635, 0.1191, 0.7246], ["O", 0.2887, 0.262, 0.8381], ["Ti", 0.596, 0.92, 0.0287], ["P", 0.2132, 0.0881, 0.1834], ["Ti", 0.312, 0.592, 0.9496], ["O", 0.9113, 0.2445, 0.0345], ["Ti", 0.0667, 0.574, 0.7604], ["Ti", 0.4477, 0.8235, 0.213], ["O", 0.3978, 0.057, 0.8723], ["Ti", 0.1062, 0.9968, 0.8088], ["Ti", 0.8484, 0.8949, 0.4218], ["O", 0.7059, 0.9778, 0.2364], ["O", 0.6077, 0.3809, 0.5544], ["O", 0.7037, 0.3309, 0.7367], ["O", 0.6238, 0.9791, 0.6468], ["Ti", 0.9328, 0.1903, 0.4009], ["O", 0.0762, 0.1284, 0.9147], ["O", 0.0602, 0.3131, 0.7264], ["O", 0.4088, 0.4938, 0.647], ["O", 0.0455, 0.2087, 0.4988], ["Ti", 0.5964, 0.0487, 0.3191], ["Ti", 0.5663, 0.4194, 0.7009], ["O", 0.4372, 0.6918, 0.2877], ["Ti", 0.3679, 0.0242, 0.4128], ["O", 0.9063, 0.0423, 0.0899], ["O", 0.4491, 0.5335, 0.0059], ["O", 0.2702, 0.7081, 0.032], ["Ti", 0.2759, 0.4568, 0.5779], ["P", 0.7175, 0.0289, 0.5788], ["O", 0.8553, 0.7156, 0.1502], ["P", 0.406, 0.8297, 0.6047], ["Ti", 0.9152, 0.12, 0.9484], ["Ti", 0.7381, 0.3016, 0.5655], ["Ti", 0.4301, 0.4167, 0.0948], ["O", 0.8725, 0.2283, 0.8232], ["Ti", 0.9106, 0.3588, 0.7427], ["O", 0.8296, 0.9613, 0.5862], ["O", 0.2571, 0.3094, 0.5726], ["Ti", 0.5812, 0.2199, 0.0909], ["Ti", 0.9447, 0.8342, 0.6588], ["Ti", 0.7526, 0.8294, 0.2156], ["O", 0.5628, 0.1419, 0.7912], ["Ti", 0.175, 0.1856, 0.5798], ["O", 0.592, 0.1735, 0.2398], ["O", 0.2703, 0.0453, 0.0757], ["O", 0.1142, 0.0148, 0.2128], ["O", 0.1709, 0.2056, 0.1522], ["O", 0.6727, 0.2413, 0.9644], ["O", 0.3218, 0.7412, 0.6299], ["O", 0.9385, 0.8059, 0.5049], ["O", 0.0155, 0.7073, 0.7134], ["O", 0.966, 0.1949, 0.2496], ["O", 0.2572, 0.0848, 0.5064], ["O", 0.9246, 0.7637, 0.9558], ["O", 0.0469, 0.7921, 0.1208], ["O", 0.7457, 0.8014, 0.365], ["O", 0.3887, 0.8831, 0.4887], ["Ti", 0.1114, 0.4746, 0.0268], ["O", 0.0137, 0.6031, 0.057], ["O", 0.4343, 0.2593, 0.0256], ["O", 0.4365, 0.8715, 0.0464], ["O", 0.2171, 0.917, 0.8837], ["O", 0.0927, 0.3407, 0.9615], ["O", 0.2971, 0.5256, 0.4463], ["O", 0.5676, 0.0612, 0.05], ["O", 0.7818, 0.0582, 0.8836], ["O", 0.4785, 0.9477, 0.2925], ["O", 0.9744, 0.9689, 0.8928], ["O", 0.4837, 0.098, 0.4359], ["O", 0.2951, 0.088, 0.2788], ["O", 0.1608, 0.5603, 0.8854], ["O", 0.6967, 0.021, 0.4516], ["O", 0.9052, 0.8888, 0.2695], ["Ti", 0.3404, 0.5781, 0.3104], ["Ti", 0.3327, 0.9605, 0.967], ["O", 0.5715, 0.365, 0.1277], ["O", 0.8656, 0.3729, 0.6007], ["O", 0.2603, 0.4648, 0.0492], ["O", 0.8281, 0.8409, 0.7655], ["Ti", 0.4485, 0.6346, 0.6959], ["O", 0.7968, 0.2546, 0.4307], ["Ti", 0.5199, 0.994, 0.769], ["Ti", 0.1391, 0.2466, 0.8406], ["Ti", 0.8415, 0.8937, 0.9009], ["P", 0.9571, 0.7174, 0.0715], ["O", 0.2872, 0.8493, 0.2088], ["O", 0.5855, 0.5599, 0.7305], ["O", 0.7481, 0.8829, 0.0282], ["O", 0.7308, 0.1468, 0.6205], ["Ti", 0.9569, 0.0246, 0.2262], ["O", 0.9169, 0.044, 0.3909], ["O", 0.4866, 0.346, 0.8098], ["Ti", 0.1961, 0.7508, 0.1578], ["Ti", 0.4326, 0.2243, 0.8734], ["O", 0.044, 0.4128, 0.1552]]}, "run_times": ["r²SCAN and HSE06 on the channel's crystal in our DFT code (8 atoms): 28 s on 16 vCPUs (AMD EPYC).", "melt and quench of the insulator on the channel with PET-MAD, 10 runs (234 atoms): 534 to 1,505 s each on 16 vCPUs (AMD EPYC, Intel Xeon).", "r²SCAN relaxation of the stack in our DFT code, 10 runs (234 atoms): 220 to 837 s each on 16 vCPUs (AMD EPYC, Intel Xeon).", "melt, quench and vibrations of the glass with PET-MAD, on its energy's gradient, 6 runs (107 atoms): 3,587 to 3,817 s each on 4 vCPUs (AMD EPYC).", "r²SCAN relaxation of the glass in our DFT code, 6 runs (107 atoms): 147 to 732 s each on 16 vCPUs (AMD EPYC, Intel Xeon).", "levels of the glass in our DFT code, once with HSE06 and twice with dielectric-dependent PBE0, 6 runs (107 atoms): 307 to 681 s each on 16 vCPUs (AMD EPYC, Intel Xeon)."]}